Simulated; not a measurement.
{"formula": "Ba3MgSb2O9", "space_group": "P6_3/mmc", "property": "point defect", "of": {"defect": "Ba vacancy", "site": ["Ba", "4f", "1/3", "2/3", 0.0891]}, "method": {"name": "HSE06 supercell at one k-point, with the atoms held where r²SCAN left them after a search in PBEsol, and corrected for its size", "program": "VASP 6.6.1, with our DFT code for the band gap and the permittivities, and pydefect 0.10.1 for the correction", "known_error": "This sort of defect wasn't checked systematically, but donors' levels deeper than 0.1 eV were 0.3 eV from measured ones on average, and anion vacancies' 0.5 eV; it binds localised holes less deeply than our study in r²SCAN, by up to 2 eV in the widest gaps."}, "notes": ["At a charge of 0 or above, the vacancy's holes can bond the anions around it in many ways. So further starting structures brought those anions together, or moved one towards the empty site. The most promising new structures, if any, were also relaxed in r²SCAN, and count where it finds them clearly lower. A still lower one isn't ruled out.", "Only the nearest neighbours are listed, so longer bonds may be left out.", "The remaining notes are on the crystal's structure and ground state.", "The gap in r²SCAN is typically 20 to 30% too narrow, by our tests."], "caution": "Some of these results are doubtful; see the notes after them.", "values": {"host_band_gap_eV": 4.82, "stable_charges": [2, -1, -2], "transition_levels": [{"charges": "+2/-1", "above_valence_band_eV": 0.47, "below_conduction_band_eV": 4.35}, {"charges": "-1/-2", "above_valence_band_eV": 0.66, "below_conduction_band_eV": 4.16}]}, "structure": {"cell": {"a": 5.859, "c": 14.459}, "sites": [["Ba", "2b", 0, 0, 0.25], ["Ba", "4f", "1/3", "2/3", 0.0891], ["Mg", "2a", 0, 0, 0], ["Sb", "4f", "1/3", "2/3", 0.6512], ["O", "6h", 0.5185, 0.037, 0.25], ["O", "12k", 0.1692, 0.3384, 0.5837]], "relaxed_in": "r²SCAN", "starting_structure": "a measured one from the Crystallography Open Database"}, "ground_state": {"method": "r²SCAN", "program": "our DFT code", "energy_above_hull_meV_per_atom": 0, "magnetic_order": "none"}, "notes_on_the_results": {"notes": ["Charges from +2 to −2 were calculated, in a supercell of 90 atoms whose images lie 10.1 Å apart. There, at one mean-value k-point, away from Γ, VASP relaxed 31 defect structures with PBEsol, and then, with r²SCAN, the best at each charge that the defect held. A relaxation stops, often at its first step in the second functional, once it is predicted to gain under 4 meV more in the first or 8 meV in the second, and that gain is counted. One that runs out of steps may have up to 50 meV left. The size correction (after Kumagai and Oba) uses a static permittivity of 16 to 20 by axis. Of two sites it is on the one that is lowest at a charge of −2, by 0.20 eV in PBEsol. Its other charges were started only there, and on another site its levels may differ.", "VASP then ran HSE06 on five of the defect's structures and on the perfect cell, with the atoms held. Those are the states that were stable in r²SCAN or might become so, and the hybrid hasn't tested any other charge. The valence-band top is the perfect cell's highest level, moved by r²SCAN's step from its k-point to the true top, and the gap of 4.8 eV is HSE06's by our DFT code. These values leave out spin–orbit coupling, which hardly changes the ground state's gap.", "As the Fermi level rises through the gap, the defect's charge goes from +2 to −1, then −2. (+2/−1) lies 0.47 eV above the valence-band top and 4.35 eV below the conduction-band bottom. It takes more than one electron at once (negative U), and there the charge +1 lies 0.18 eV higher and 0 lies 0.11 eV higher. (−1/−2) lies 0.66 eV above the valence-band top and 4.16 eV below the conduction-band bottom.", "Counting from the valence-band top, the study from r²SCAN's energies, in the same gap, has (+2/−1) unsettled at 0.20 eV; (−1/−2) at 1.14 eV. That study's energy at a charge of −1 isn't plain r²SCAN's, whose self-interaction tends to spread a carrier. The trapped hole's energy is taken from its orbital, as calculated in the same structure without that carrier. Not all of that study's levels are settled.", "At a charge of −2, its 12 nearest O (at first 2.93 to 3.00 Å away) move about 0.1 Å outwards, and its 4 nearest Sb (at first 3.47 to 3.50 Å away) move about 0.05 Å inwards. At a charge of −1, with one unpaired electron and 84% of the atoms' spin on two O, its 12 nearest O (at first 2.93 to 3.00 Å away) move about 0.1 Å outwards, and its 4 nearest Sb (at first 3.47 to 3.50 Å away) move about 0.05 Å inwards. At a charge of +2, one O atom nearby moves 2.4 Å towards the site, and then has 1 O at 1.47 Å, while one other O atom moves 1.3 Å, and 3 atoms have between them formed 2 O–O bonds of 1.48 Å.", "At a charge of +1, HSE06 leaves a force of 1.8 eV/Å, net of any in the perfect cell, on an atom of a localised state that misses being stable by 0.18 eV, so that state might gain up to some tenths of an eV by relaxing. With self-interaction taken out, the study in r²SCAN traps a hole 1.14 eV from the valence-band top, at a charge of −1. Methods can differ by half an eV or more on such a carrier, even on one structure.", "HSE06 often makes so wide a gap too narrow, by a few tenths of an eV or, in the widest, by over 2 eV, so levels may lie further from one edge or both than is given, and one just inside the true gap may be missed."]}, "run_times": {"this_property": ["Our DFT code, HSE06 single point with band energies (30 atoms, 32 k-points, bands at 1 k-point): 1.9 min on 16 vCPUs (AMD EPYC).", "Our DFT code, r²SCAN single point with band energies (30 atoms, 50 k-points, bands at 4 k-points): 24 s on 4 vCPUs (AMD EPYC).", "Our DFT code, r²SCAN DFPT Γ-point phonons, permittivity and Born charges with their ground state (30 atoms, 32 k-points, further k-points of its own for the field's response): 2.5 min on 16 vCPUs (Intel Xeon).", "pydefect, finite-size charge corrections, 38 runs: 2 to 6 s each on 4 vCPUs (AMD EPYC), summing to 1.9 min.", "Its runs, timed or not, include those on the perfect crystal, and the semilocal search for the defect's structures."]}}